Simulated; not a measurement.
{"formula": "KTa3O6(TeO3)2", "space_group": "Pbcm", "property": "effective masses", "method": {"name": "r²SCAN without spin–orbit coupling or phonons, as the bare bands' conductivity masses, averaged over each edge's carriers at 300 K", "program": "The DFT code and BoltzTraP2 26.3.1", "known_error": "We have no test on bands as narrow as its holes', whose masses depend strongly on the functional, and whose real carriers often hop as small polarons, while in our tests the electrons' masses of 12 semiconductors were 8% off HSE06's."}, "notes": ["A carrier's mass is the harmonic mean over directions.", "The distance to the next band is the least at one k-point, among the states within 0.1 eV of the edge.", "Spin–orbit coupling on its heavy atoms can change the masses markedly.", "Values are capped at 50 mₑ. A heavier mass is only rough, and the interpolation's noise can make it far too light.", "Coordinates of k are in the reciprocal axes of the conventional cell.", "The remaining notes are on the crystal's structure and ground state.", "In a wide-gap oxide of Ti, V, Nb, Ta, Mo or W, the gap in r²SCAN is typically 0 to 15% below the measured edge of absorption, by our tests."], "structure": {"cell": {"a": 3.942, "b": 15.01, "c": 17.519}, "sites": [["K", "4d", 0.2217, 0.0717, 0.25], ["Ta", "4d", 0.2549, 0.794, 0.25], ["Ta", "8e", 0.2518, 0.65, 0.0695], ["Te", "8e", 0.3779, 0.0861, 0.5976], ["O", "4c", 0.7082, 0.25, 0], ["O", "4d", 0.2171, 0.3017, 0.25], ["O", "8e", 0.2181, 0.1451, 0.0673], ["O", "8e", 0.283, 0.5668, 0.5234], ["O", "8e", 0.2886, 0.6033, 0.6737], ["O", "8e", 0.2887, 0.7077, 0.1682], ["O", "8e", 0.297, 0.5314, 0.1295]], "relaxed_in": "r²SCAN", "starting_structure": "a calculated one from the Materials Project"}, "values": {"electron_mass_mₑ": 1.6, "electron_masses_by_direction_mₑ": {"along c": 0.65, "along a": 4.9, "along b": 6.3}, "electron_density_of_states_mass_mₑ": 3.8, "effective_density_of_conduction_states_at_300_K_per_cm3": 1.9e+20, "conduction_bottom_at": "near k = (0.1, 0, 0)", "distance_to_the_next_conduction_band_eV": 0.0, "hole_mass_mₑ": 5.9, "hole_masses_by_direction_mₑ": {"along a": 2.4, "along b": 13, "along c": "over 50"}, "hole_density_of_states_mass_mₑ": 6.9, "effective_density_of_valence_states_at_300_K_per_cm3": 4.5e+20, "valence_top_at": "zone-boundary point k = (0.5, 0, 0)", "distance_to_the_next_valence_band_eV": 0.0}, "ground_state": {"method": "r²SCAN", "program": "dft", "energy_above_hull_meV_per_atom": 0, "magnetic_order": "none"}, "notes_on_the_results": {"notes": ["Holes, whose edge lies at the zone-boundary point k = (0.5, 0, 0): 2.39 mₑ along a, 12.9 along b and 77 along c, with a harmonic mean of 5.91. Their density-of-states mass, with all bands and valleys, is 6.85 mₑ. At the edge's own wavevector, the next band lies 0.03 eV lower. Among the states within 0.1 eV of the edge, that vertical distance falls to zero."]}, "run_times": {"this_property": ["r²SCAN single point with band energies, 9 runs (72 atoms, 10 k-points): from 17 s (bands at 1 k-point) to 6.1 min (bands at 160 k-points) on 16 vCPUs, summing to 30 min.", "BoltzTraP2, band interpolation and Boltzmann transport (72 atoms, 36 bands, 527 irreducible k-points): 10 s on 4 vCPUs (AMD EPYC).", "Together these used 8.1 vCPU-hours."]}}